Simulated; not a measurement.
{"formula": "Ba3BiFe2O9", "space_group": "P-3m1", "property": "magnetic moments under pressure", "method": {"name": "r²SCAN+U (U = 2.5 eV on Fe), from cells of slightly less and more volume with the shape and atoms relaxed, at 0 K", "program": "dft", "known_error": "In our tests of r²SCAN on three strongly magnetic metals, the net moment's fall with pressure was within 12% of the measured one in two of them, but three times too small in YFe₂, and in 29 crystals whose d ln m/d ln V was 1 or more, another meta-GGA found no magnetic order in half, and typically differed by a factor of two in the rest."}, "notes": ["The values leave out spin–orbit coupling.", "The remaining notes are on the crystal's structure and ground state.", "r²SCAN+U can choose the wrong magnetic order, or give one to a crystal that really has none."], "caution": "The crystal's structure or ground state is in some doubt; see the notes after the results.", "values": {"log_moment_slope_with_log_volume": 0.15, "hydrostatic_bulk_modulus_GPa": 143}, "structure": {"cell": {"a": 5.756, "c": 7.078}, "sites": [["Ba", "1a", 0, 0, 0], ["Ba", "2d", "1/3", "2/3", 0.3257], ["Bi", "1b", 0, 0, 0.5], ["Fe", "2d", "1/3", "2/3", 0.8442], ["O", "3e", 0.5, 0, 0], ["O", "6i", 0.1717, 0.8283, 0.6737]], "relaxed_in": "r²SCAN+U (U = 2.5 eV on Fe)", "starting_structure": "a calculated one from the Alexandria database"}, "ground_state": {"method": "r²SCAN+U", "program": "dft", "energy_above_hull_meV_per_atom": 28, "magnetic_order": "antiferromagnetic"}, "notes_on_the_results": {"notes": ["With 2% less and more volume (steps of 0.02 in ln V), and the shape and atoms relaxed, in the same magnetic order, the pressure changes by +3.00 and −2.72 GPa, which is a bulk modulus of 143 GPa. Each 1% of volume changes a by 0.33% and c by 0.34%.", "The integral of the spin density's size, which is 0.61 μB per atom, changes by −0.29% when squeezed and by +0.30% when stretched, so d ln m/d ln V is 0.15.", "The remaining notes are on the crystal's structure and ground state.", "The Fe ions lie on a symmetry axis and, by a rough count from the net moment, may have their d level partly filled, and no run started from a Jahn–Teller distortion that alternates from ion to ion. So r²SCAN+U could have missed a gap that needs such a distortion, or an order of the orbitals or charges.", "The ground state's Fermi level lies about 0.5 eV below a gap of about 0.6 eV, with 2 holes between them for every 30 atoms.", "The crystal comes out as a metal with its U, which suits insulators: a U favours moments, and an order of charges or orbitals that would open a gap can be missed."]}, "run_times": {"this_property": ["r²SCAN+U relaxation in a fixed cell, 5 runs (30 atoms, 243 k-points, spin-polarised): from 26 s (1 step) to 59 s (5 steps) on 16 vCPUs (AMD EPYC), summing to 3.3 min."]}}